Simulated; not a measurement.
{"material": "amorphous SiO₂", "defect": "interstitial Br", "method": "These results are calculated by density functional theory, in the hybrid HSE06 unless a key names another functional. The film is modelled by 6 periodic cells, with no surface, which were chosen from 12 for a low energy, a wide gap and few dangling bonds. First the learned potential PET-MAD-S 1.6 quenched them from the melt at about 80 K/ps, with springs to keep hot anions from pairing. r²SCAN then aged each by keeping whichever of over 100 local disturbances lowered it, and r²SCAN+rVV10 relaxed it to zero stress. Plain r²SCAN then relaxed its atoms once more. Each site is a random hollow of a cell. The film only relaxes about the defect, and isn't melted or annealed with it, so an impurity that was there during growth may be bonded otherwise. The search can move the defect by a bond or more, and to another place at each charge. Our plane-wave PAW DFT code relaxed each charge at fixed volume and spin, first in r²SCAN (500 eV) from distorted starts and from the neighbouring charges' structures, and then in HSE06 (450 eV) from the best of those, at the k-point (¼, ¼, ¼), with Γ too for the band edges. Spin–orbit coupling and zero-point motion are left out. Charged cells have Kumagai and Oba's correction, and vertical levels that of Gake et al., both in our own code, with the film's dielectric constants from perturbation theory in r²SCAN, at Γ in one to three of its cells.", "known_error": "In our tests, mostly on vacancies, H and main-group guests in oxides and nitrides, a site's thermodynamic level in HSE06 moved by 0.05 eV in VASP at the same structures (root mean square), by 0.2 in a cell four times as large, and by 0.2 with 60% more starts, which moved a mean of six sites by 0.1. Most hardly moved, and a few by 1 eV or more. Those starts moved HSE06's vertical levels by 0.4 eV, and formation energies in both HSE06 and r²SCAN by 0.2, apart from two sites in Si₃N₄. Where we compared them, HSE06's gaps of such cells lay from about 1.5 eV under measured ones (SiO₂ and AlN) to about 1 over (Nb₂O₅), so whether a level near an edge is in a real film's gap isn't settled.", "check_against_measurements": "In HSE06, eleven vertical levels in amorphous oxides were 0.9 eV from measured absorption, photoemission and detrapping energies (root mean square), which misses our bar of 0.6, though an absorption also has the attraction that these leave out. The error in a change was 1.2 eV, against 2.1 for predicting none. HSE06's thermodynamic levels in two silicate glasses failed against redox potentials in melts: under 80% of pairs were in order, and changes were worse than predicting none. A melt compensates each charge and these cells don't, and the errors follow the defect's charge, by about 1 eV for each unit.", "warnings": ["Some of these results are doubtful; see the notes after them."], "definitions": "A level is the Fermi level at which two relaxed charges are equal in energy, whatever barrier lies between them. A vertical level keeps the atoms of its first charge, and has no attraction between electron and hole. Each method's edges are its own highest filled and lowest empty levels of the same cell with nothing added. They can be tail states, and they and the film's own traps can lie on the miscoordinated atoms that a fast quench leaves. U is the level at which a charge gains an electron less that at which it loses one. It is given only at sites where every carrier is on or beside the defect, so its mean needn't be the difference of the mean levels. A carrier counts as spread if under about half of it lies in a sphere of 15 atoms' volume. So small a cell can't hold a shallow, hydrogen-like state. A state with no unpaired electron is spin-restricted. Each method has its own state of each charge, which is the lowest that it found, except that one with a spread carrier has to be 0.7 eV lower to count, and one with a carrier trapped elsewhere 0.5 eV. Charges that weren't tried can be lower, as the film itself can trap further carriers. A bond is any contact within 0.45 Å of the covalent radii's sum that no third atom bridges at over 80°. Formation energies have the Fermi level at the method's own valence edge, and exchange atoms with solid Br₂. They leave out what the glass itself gained, where undoing the defect shows a gain. An atom's spin or share is that in its Voronoi cell.", "charges_tried": ["+1", "0", "−1"], "site": "3 of 6", "place_angstrom": [1.93, 10.51, 2.9], "the_host_cells_atoms_by_number_of_bonds_in_r2scan": {"O": {"2": 72}, "Si": {"4": 36}}, "structure_before_relaxing_made_from_the_r2scan_host": {"lattice_angstrom": [[11.573, 0.278, -0.173], [0.278, 11.647, -0.398], [-0.173, -0.398, 12.012]], "positions_angstrom": {"O1": [11.55, 1.8, 0.83], "O2": [6.22, 11.76, 7.34], "O3": [9.06, 4.94, 7.55], "O4": [9.46, 1.67, 4.5], "O5": [2.82, 9.29, 10.07], "O6": [7.83, 0.16, 9.58], "O7": [5.97, 9.45, 3.18], "O8": [5.04, 8.09, 9.3], "O9": [9.36, 8.62, 0.98], "O10": [10.92, 0.62, 6.37], "O11": [7.13, 5.08, 9.16], "O12": [0.29, 8.32, 0.13], "O13": [6.18, 2.17, 6.28], "O14": [11.46, 4.52, 8.47], "O15": [6.84, 6.25, 6.73], "O16": [9.42, 6.23, 2.07], "O17": [9.95, 2.42, 8.13], "O18": [7.97, 3.73, 5.26], "O19": [4.25, 6.67, 6.3], "O20": [4.4, 7.66, 2.12], "O21": [3.64, 11.32, 11.55], "O22": [7.16, 9.54, 8.37], "O23": [1.06, 10.72, 11.32], "O24": [9.03, 8.34, 3.58], "O25": [0.81, 1.28, 8.5], "O26": [10.84, 4.31, 1.14], "O27": [2.21, 3.88, 9.85], "O28": [11.27, 8.5, 5.04], "O29": [9.69, 3.98, 3.41], "O30": [7.28, 8.12, 10.61], "O31": [9.84, 0.25, 11.17], "O32": [7.1, 7.46, 2.0], "O33": [9.38, 9.54, 9.69], "O34": [6.67, 11.41, 4.75], "O35": [1.03, 6.26, 1.43], "O36": [5.77, 2.05, 1.22], "O37": [2.91, 9.65, 0.79], "O38": [0.55, 5.64, 10.83], "O39": [10.62, 11.47, 8.32], "O40": [3.7, 2.53, 2.79], "O41": [3.81, 9.52, 7.5], "O42": [4.88, 0.26, 3.14], "O43": [10.87, 10.9, 0.81], "O44": [11.3, 9.16, 2.58], "O45": [2.97, 0.24, 9.46], "O46": [2.83, 4.79, 7.46], "O47": [3.2, 2.32, 7.94], "O48": [2.83, 7.27, -0.07], "O49": [8.33, 0.5, 6.56], "O50": [5.54, 6.06, 10.92], "O51": [5.14, 8.74, -0.09], "O52": [2.07, 9.24, 5.57], "O53": [10.55, 3.68, 5.95], "O54": [6.18, 2.53, 3.71], "O55": [4.28, 10.4, 4.9], "O56": [2.76, 7.27, 8.41], "O57": [4.34, 1.89, 10.96], "O58": [8.51, 7.28, 8.47], "O59": [1.81, 7.33, 3.75], "O60": [1.57, 6.69, 6.22], "O61": [5.64, 11.17, 9.85], "O62": [9.91, 10.68, 4.3], "O63": [0.06, 3.0, 11.02], "O64": [4.72, 4.18, 9.17], "O65": [2.75, 4.99, 2.92], "O66": [5.87, 7.0, 4.3], "O67": [11.7, 5.56, 3.37], "O68": [1.82, 3.33, 1.11], "O69": [5.49, 4.56, 5.28], "O70": [2.43, 0.01, 6.89], "O71": [6.23, 3.59, 11.29], "O72": [4.28, 4.17, 0.85], "Si73": [10.28, 3.91, 7.55], "Si74": [9.55, 11.15, 9.48], "Si75": [2.54, 10.13, 11.44], "Si76": [1.23, 6.99, 0.02], "Si77": [10.85, 9.31, 1.02], "Si78": [2.36, 0.97, 8.18], "Si79": [3.82, 8.29, 0.74], "Si80": [5.73, 7.65, 10.69], "Si81": [1.28, 7.89, 5.18], "Si82": [9.57, 0.42, 5.51], "Si83": [10.37, 9.19, 3.91], "Si84": [8.11, 8.6, 9.3], "Si85": [7.85, 5.89, 7.96], "Si86": [3.59, 8.6, 8.82], "Si87": [5.63, 6.13, 5.65], "Si88": [6.75, 11.07, 8.69], "Si89": [8.7, 7.67, 2.13], "Si90": [5.91, 4.7, 10.13], "Si91": [0.65, 4.19, 10.08], "Si92": [2.87, 6.34, 7.09], "Si93": [5.47, 10.8, 3.89], "Si94": [10.89, 1.11, 7.92], "Si95": [5.82, 7.87, 2.92], "Si96": [3.24, 10.19, 6.12], "Si97": [6.72, 0.65, 6.44], "Si98": [4.03, 0.35, 10.66], "Si99": [0.32, 3.05, 0.6], "Si100": [9.45, 3.27, 4.8], "Si101": [10.43, 5.05, 2.49], "Si102": [5.29, 3.13, 0.09], "Si103": [1.47, 5.98, 2.95], "Si104": [3.26, 3.78, 8.63], "Si105": [3.12, 3.77, 1.92], "Si106": [5.14, 1.8, 2.71], "Si107": [6.44, 3.27, 5.12], "Si108": [11.2, 0.36, 0.21], "Br109": [1.93, 10.51, 2.9]}}, "gap_in_hse06_ev": 7.48, "gap_in_r2scan_ev": 6.37, "levels": [{"charges": "+1/0", "above_valence_edge_in_hse06_ev": 1.6, "below_conduction_edge_in_hse06_ev": 5.88, "above_valence_edge_in_r2scan_ev": 0.64}, {"charges": "0/−1", "above_valence_edge_in_hse06_ev": 3.95, "below_conduction_edge_in_hse06_ev": 3.53, "above_valence_edge_in_r2scan_ev": 3.02}], "vertical_levels": [{"from_charge": "+1", "to_charge": "0", "above_valence_edge_in_hse06_ev": 4.54, "below_conduction_edge_in_hse06_ev": 2.94}, {"from_charge": "0", "to_charge": "+1", "above_valence_edge_in_hse06_ev": -0.15, "below_conduction_edge_in_hse06_ev": 7.63, "notes_on_hse06": ["Here it lies within the valence band."]}, {"from_charge": "0", "to_charge": "−1", "above_valence_edge_in_hse06_ev": 5.0, "below_conduction_edge_in_hse06_ev": 2.48}, {"from_charge": "−1", "to_charge": "0", "above_valence_edge_in_hse06_ev": 2.28, "below_conduction_edge_in_hse06_ev": 5.2}], "u_by_charge_in_hse06_ev": {"0": 2.35}, "states_in_hse06": [{"charge": "+1", "unpaired_electrons": 0, "carriers": "on or beside the defect", "lowest_of_the_charges_tried_at_fermi_levels": "below 1.60 eV", "formation_energy_in_r2scan_ev": 0.44, "correction_included_in_hse06_ev": 0.61, "bonds_of_the_added_Br": "O at 1.86 Å", "new_bonds_between_anions": ["O40–Br109 at 1.86 Å"], "other_minima": [{"uncorrected_energy_over_this_in_hse06_ev": 0.58, "unpaired_electrons": 0}, {"uncorrected_energy_over_this_in_hse06_ev": 0.86, "unpaired_electrons": 2}], "unpaired_electrons_tried_in_either_method": [0, 2], "starts": {"HSE06": 3, "r²SCAN": 27}, "largest_force_ev_per_angstrom": 0.043, "relaxed_positions_of_atoms_that_moved_over_0.15_angstrom": {"Br109": [2.92, 13.6, 3.87]}}, {"charge": "0", "unpaired_electrons": 1, "carriers": "on or beside the defect", "lowest_of_the_charges_tried_at_fermi_levels": "above 1.60 eV and below 3.95 eV", "formation_energy_in_r2scan_ev": 1.08, "bonds_of_the_added_Br": "none", "atoms_with_most_spin": [{"atom": "Br109", "spin": 0.89}], "unpaired_electrons_tried_in_either_method": [1], "starts": {"HSE06": 1, "r²SCAN": 29}, "largest_force_ev_per_angstrom": 0.013, "relaxed_positions_of_atoms_that_moved_over_0.15_angstrom": {"Br109": [1.77, 13.2, 3.82]}}, {"charge": "−1", "unpaired_electrons": 0, "lowest_of_the_charges_tried_at_fermi_levels": "above 3.95 eV", "formation_energy_in_r2scan_ev": 4.11, "correction_included_in_hse06_ev": 0.26, "bonds_of_the_added_Br": "Si at 2.53 Å", "unpaired_electrons_tried_in_either_method": [0], "starts": {"HSE06": 2, "r²SCAN": 19}, "largest_force_ev_per_angstrom": 0.025, "relaxed_positions_of_atoms_that_moved_over_0.15_angstrom": {"O1": [11.22, 1.98, 0.73], "O4": [9.36, 1.6, 4.61], "O8": [4.99, 8.23, 9.34], "O9": [9.38, 8.3, 0.97], "O13": [6.46, 2.22, 6.3], "O16": [9.19, 6.02, 2.34], "O18": [8.04, 3.83, 5.0], "O23": [1.01, 10.77, 11.49], "O26": [10.82, 4.54, 1.02], "O29": [9.99, 3.7, 3.32], "O31": [9.88, 0.14, 11.33], "O43": [10.57, 10.71, 0.74], "O44": [11.26, 9.0, 2.55], "O49": [8.37, 0.32, 6.62], "Si74": [9.62, 11.13, 9.62], "Si77": [10.78, 9.16, 1.0], "Si89": [8.65, 7.53, 2.21], "Si99": [0.2, 3.13, 0.53], "Si108": [11.18, 0.35, 0.55], "Br109": [1.08, 11.75, 2.55]}}], "notes_on_the_results": {"warnings": ["HSE06 often shares a hole between two O in silica, as at five of our six sites of Al there, where spin resonance finds it on one."]}}